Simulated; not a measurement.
{"formula": "Rb4CdSi2O7", "space_group": "P-1", "property": "spin–orbit splittings at the band edges", "method": {"name": "r²SCAN with spin–orbit coupling", "program": "dft", "known_error": "In our tests on 11 semiconductors with no atom heavier than tellurium, r²SCAN's split-off energies were typically 5% under the measured ones (in Carrier and Wei, arXiv:cond-mat/0403409), while its gaps are usually too narrow, and its spin splittings have had only one test against measurement (Sakano et al., arXiv:1205.3005)."}, "notes": ["The bands, and so the gap, were made self-consistent with spin–orbit coupling, with no atom moved.", "The crystal has an inversion, which with time reversal keeps every level twofold, so no band's spins are split.", "Coordinates of k are in the reciprocal axes of the conventional cell.", "The remaining notes are on the crystal's structure and ground state.", "The gap in r²SCAN is typically 20 to 30% too narrow, by our tests."], "values": {"r²SCAN_gap_without_the_coupling_eV": 2.9, "r²SCAN_gap_with_the_coupling_eV": 2.9, "valence_top_at": "near k = (−0.42, 0.25, 0.25)", "conduction_bottom_at": "Γ", "valence_spin_splitting_meV": 0, "valence_spin_splitting_coefficient_α_eV_Å": 0, "conduction_spin_splitting_meV": 0, "conduction_spin_splitting_coefficient_α_eV_Å": 0}, "structure": {"cell": {"a": 6.478, "b": 6.789, "c": 7.095, "alpha": 110.65, "beta": 102.29, "gamma": 104.03}, "sites": [["Rb", "2i", 0.1895, 0.4386, 0.7816], ["Rb", "2i", 0.401, 0.9514, 0.7048], ["Cd", "1a", 0, 0, 0], ["Si", "2i", 0.2909, 0.4321, 0.282], ["O", "1h", 0.5, 0.5, 0.5], ["O", "2i", 0.0567, 0.2842, 0.2981], ["O", "2i", 0.2821, 0.6564, 0.2587], ["O", "2i", 0.3362, 0.2515, 0.0809]], "relaxed_in": "r²SCAN", "starting_structure": "a calculated one from the Open Quantum Materials Database"}, "ground_state": {"method": "r²SCAN", "program": "dft", "energy_above_hull_meV_per_atom": 55, "magnetic_order": "none"}, "notes_on_the_results": {"notes": ["Without the coupling, neither edge is a threefold level that lies clear of the other bands, so no split-off energy is given."]}, "run_times": {"this_property": ["r²SCAN+SOC single point with band energies (14 atoms, 48 k-points, with a search for the band edges over many further k-points): 30 s on 16 vCPUs (Intel Xeon)."]}}